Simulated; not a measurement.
{"formula": "AuTeI", "space_group": "P2_1/c", "property": "the gap's shift by zero-point motion and by warming, and its slope", "method": {"name": "the gap with temperature, starting from the crystal as relaxed in r²SCAN+rVV10", "program": "VASP 6.6.1; our DFT code; the learned potential PET-OMAD", "settings": {"functional": "r2SCAN"}, "run_in": "r²SCAN", "in_general": "Second-order perturbation theory (Allen, Heine and Cardona, non-adiabatic) shifts the ground state's band edges by PBEsol's or r²SCAN's harmonic phonons, corrected for long polar waves. Thermal expansion comes from a learned potential, which relaxes the crystal itself, and its effect from the ground state's method. Anharmonicity, spin–orbit coupling and excitons are omitted. PBE's zero-point shifts mostly lie within 25% of measured ones (Miglio and others, 2020), and slopes are usually too gentle. A run that names no functional takes r²SCAN where the tool allows that for the crystal, and otherwise PBEsol. In our tests on 15 crystals, r²SCAN's zero-point shifts were 40% over measured ones at the median. PBEsol's shifts are ABINIT's or Quantum ESPRESSO 7.5's, with our own pseudopotentials. r²SCAN's are VASP's, from displaced supercells. Our scripts join the sums and work out α, the expansion, supercells' force constants and, outside ABINIT, the longest waves."}, "structure": {"cell": {"a": 7.282, "b": 7.672, "c": 7.309, "beta": 105.5}, "sites": [["Au", "4e", 0.0312, 0.1372, 0.2663], ["Te", "4e", 0.1764, 0.634, 0.9862], ["I", "4e", 0.3214, 0.0899, 0.1063]], "relaxed_in": "r²SCAN+rVV10", "starting_structure": "a measured one from the Crystallography Open Database"}, "values": {"zero-point_shift_of_the_gap_with_r²SCAN's_phonons_in_meV": null, "shift_of_the_gap_at_300_K_from_the_static_crystal's_with_r²SCAN's_phonons_in_meV": null, "change_of_the_gap_with_temperature_near_300_K_with_r²SCAN's_phonons_in_meV/K": null, "change_of_the_gap_with_temperature_near_300_K_at_a_fixed_lattice_with_r²SCAN's_phonons_in_meV/K": -0.709, "zero-point_shift_of_the_gap_at_a_fixed_lattice_with_r²SCAN's_phonons_in_meV": -52, "shift_of_the_gap_at_300_K_at_a_fixed_lattice_with_r²SCAN's_phonons_in_meV": -232, "band_gap_at_300_K_with_r²SCAN's_phonons_in_eV": null, "Fröhlich_coupling_α_of_the_more_strongly_coupled_carrier_with_r²SCAN's_phonons": 0.8}, "notes_on_the_results": {"notes": ["The gap with temperature, by the non-adiabatic theory of Allen, Heine and Cardona in VASP, with r²SCAN's electrons and harmonic phonons in the ground state's own cell. Relaxed again in this calculation, the atoms move by up to 0.02 Å. Between the ground state's band edges this calculation has a gap of 1.07 eV.", "At a fixed lattice, zero-point motion moves the valence edge (at a point near k = (0.17, 0, 0.17)) by +29 meV and the conduction edge (at a point near k = (0, 0.4, 0)) by −24, and so the gap by −52. At 300 K these are +135, −96 and −232 meV.", "For comparison, the long-range field of polar phonons alone would bind a hole by 8 meV (α = 0.8, with ⟨√m⟩² = 1.1 electron masses), and an electron by 7 meV (α = 0.68, with ⟨√m⟩² = 0.72 electron masses). That is Fröhlich's αħω, with ε∞ = 11.6, ε₀ = 15.4 and a mean polar phonon of 10 meV. The Born charges and ε∞ are by perturbation theory in our DFT code, with r²SCAN.", "The phonons' mean energy is 12 meV. The atoms' root mean square displacements along one axis at 0 and 300 K are, in pm: Te 4.0 and 12.9; I 4.8 and 15.5; Au 3.8 and 13.1.", "The thermal expansion is by the quasi-harmonic approximation to first order, in the learned potential PET-OMAD, on a structure that the potential relaxed and DFT didn't. Put on the ground state's own cell, it changes the volume by +0.05% at 0 K and −0.25% at 300 K, by which temperature it has changed a by −0.08%, b by −0.70% and c by +0.44%. In r²SCAN+rVV10 that moves the gap by 0 and −11 meV, with a slope of −0.030 meV/K near 300 K. That expansion may be far off, as the learned potential that gives it has no dispersion, which layers, chains and molecules need.", "At a fixed lattice, the gap changes by −0.709 meV/K near 300 K. With the expansion's 0 and −11 meV, its shifts at 0 and 300 K would be −53 and −243 meV, with a slope of −0.739 meV/K, but those totals count as no value.", "The phonons were calculated in one supercell, of 96 atoms and with one wave vector for its electrons, and interpolated to a mesh of 10×10×10, with a correction for longer polar waves. Halving that mesh moves the shifts at 0 and 300 K by 10 and 5 meV, and the slope by 0.06 meV/K. Another valley lies close to the conduction edge, and may shift differently. The valence edge's shift was taken 0.05 Å⁻¹ from it, at the nearest point that the sums' meshes hold, which makes it less sure. Spin–orbit coupling is left out, which with Te, I and Au can change an edge and its shift."]}, "run_times": {"this_calculation": ["Our DFT code, r²SCAN single point (12 atoms, 60 k-points): 49 s on 4 vCPUs (Intel Xeon).", "Our DFT code, r²SCAN DFPT permittivity and Born charges with their ground state (12 atoms, 60 k-points, further k-points of its own for the field's response): 2.4 min on 16 vCPUs (Intel Xeon).", "The learned potential PET-OMAD, relaxation, and quasi-harmonic phonons in supercells (12-atom unit cell): 2.2 min on 4 vCPUs (AMD EPYC).", "Our DFT code, r²SCAN+rVV10 single point, 4 runs (12 atoms, 5×5×5 k-mesh): 9 to 13 s each on 16 vCPUs, summing to 42 s.", "Our DFT code, r²SCAN+rVV10 single point with band energies, 4 runs (12 atoms, bands at 38 k-points): from 8 s to 13 s (both of those: 30 k-points) on 16 vCPUs, summing to 39 s.", "Our DFT code, r²SCAN+rVV10 single point with band energies, 4 runs (12 atoms, 30 k-points): from 9 s (bands at 1 k-point) to 14 s (bands at 15 k-points) on 4 vCPUs (AMD EPYC), summing to 46 s."]}}